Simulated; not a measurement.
{"formula": "C7H2AgI3O2", "space_group": "P2_1/c", "property": "effective masses", "method": {"name": "r²SCAN+rVV10 without spin–orbit coupling or phonons, as the bare bands' conductivity masses, averaged over each edge's carriers at 300 K", "program": "The DFT code and BoltzTraP2 26.3.1", "known_error": "We have no test on bands as narrow as its holes', whose masses depend strongly on the functional, and whose real carriers often hop as small polarons, while in our tests the electrons' masses of 12 semiconductors were 8% off HSE06's."}, "notes": ["The layers lie in the bc plane.", "A carrier's mass is the harmonic mean over directions.", "The distance to the next band is the least at one k-point, among the states within 0.1 eV of the edge.", "Spin–orbit coupling on its heavy atoms can change the masses markedly.", "Values are capped at 50 mₑ. A heavier mass is only rough, and the interpolation's noise can make it far too light.", "Coordinates of k are in the reciprocal axes of the conventional cell.", "The remaining notes are on the crystal's structure and ground state.", "r²SCAN+rVV10 puts Cu's and Ag's filled d levels too high, so such a compound's gap is typically 1 to 2 eV too narrow, and can close."], "caution": "Some of these results are doubtful; see the notes after them.", "values": {"electron_mass_mₑ": 0.86, "electron_masses_by_direction_mₑ": {"along c": 0.51, "normal to the bc plane": 1.3, "along b": 1.3}, "electron_mass_within_layers_mₑ": 0.74, "electron_density_of_states_mass_mₑ": 0.91, "effective_density_of_conduction_states_at_300_K_per_cm3": 2.2e+19, "conduction_bottom_at": "Γ", "distance_to_the_next_conduction_band_eV": 0.27, "hole_mass_mₑ": 4.8, "hole_masses_by_direction_mₑ": {"along b": 1.7, "at 3° from the normal to the ab plane": 27, "at 3° from a": "over 50"}, "hole_mass_within_layers_mₑ": 3.3, "hole_density_of_states_mass_mₑ": 6.9, "effective_density_of_valence_states_at_300_K_per_cm3": 4.6e+20, "valence_top_at": "zone-boundary point k = (0.5, 0.5, 0)", "distance_to_the_next_valence_band_eV": 0.0}, "structure": {"cell": {"a": 12.939, "b": 5.714, "c": 16.325, "beta": 120.77}, "sites": [["Ag", "4e", 0.0194, 0.1984, 0.0559], ["H", "4e", 0.2816, 0.104, 0.6818], ["H", "4e", 0.411, 0.2076, 0.4736], ["C", "4e", 0.1385, 0.7409, 0.1646], ["C", "4e", 0.2131, 0.6345, 0.3386], ["C", "4e", 0.2132, 0.5985, 0.2537], ["C", "4e", 0.2823, 0.0124, 0.9162], ["C", "4e", 0.2847, 0.077, 0.7487], ["C", "4e", 0.3571, 0.1816, 0.9124], ["C", "4e", 0.358, 0.2113, 0.8285], ["O", "4e", 0.0752, 0.6261, 0.0887], ["O", "4e", 0.1463, 0.5408, 0.672], ["I", "4e", 0.1061, 0.6022, 0.8474], ["I", "4e", 0.2729, 0.0112, 0.0408], ["I", "4e", 0.464, 0.0189, 0.3227]], "relaxed_in": "r²SCAN+rVV10", "starting_structure": "a measured one from the Crystallography Open Database"}, "ground_state": {"method": "r²SCAN+rVV10", "program": "dft", "energy_above_hull_meV_per_atom": 350, "magnetic_order": "none"}, "notes_on_the_results": {"notes": ["Holes, whose edge lies at the zone-boundary point k = (0.5, 0.5, 0): 1.72 mₑ along b, 26.9 at 3° from the normal to the ab plane and 95 at 3° from a, with a harmonic mean of 4.78. Within the layers the mass runs from 1.72 mₑ along b to 34.4 along c, with a harmonic mean of 3.28. Their density-of-states mass, with all bands and valleys, is 6.93 mₑ. Two bands meet at the edge, to within 5 meV.", "HSE06 puts the valence top at Γ, so the holes' masses may differ from these."]}, "run_times": {"this_property": ["r²SCAN+rVV10 single point with band energies, 7 runs (60 atoms, 12 k-points): from 8 s (bands at 1 k-point) to 3.9 min (bands at 320 k-points) on 16 vCPUs, summing to 12 min.", "BoltzTraP2, band interpolation and Boltzmann transport (60 atoms, 10 bands, 454 irreducible k-points): 14 s on 4 vCPUs (AMD EPYC).", "Together these used 3.3 vCPU-hours."]}}